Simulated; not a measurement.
{"formula": "BaOs2O6", "space_group": "P-31m", "property": "magnetic ordering temperature, exchange couplings and magnons", "method": {"name": "r²SCAN linear response, with a classical Monte Carlo", "program": "The DFT code and UppASD 6.0.2", "known_error": "On insulators it came within a fifth of the measured ordering temperature for 10 of 16 in our first test, but within a quarter for only 3 of 11 in a second, where it gave 0.5 to 5 times the measured one."}, "notes": ["These values belong to the calculated collinear order, which may well not be the real one, and another order would have others.", "The spins are turned slightly, with all the electrons free to relax, and the energy is mapped on E = −Σ J e·e over pairs of unit vectors, so a positive J favours parallel spins.", "The response is on a k-mesh of 180 points, with 102 empty bands and a smearing of 0.05 eV.", "Moments on 4d and 5d elements, here Os, often shrink when they're turned far, which this model leaves out. Of the insulators on which we first tested this response against measurement, only one had such spins.", "The model leaves out anisotropy, which can hold a collinear order against a small gain.", "The Curie–Weiss temperature is much rougher than an ordering temperature, and can have the wrong sign where couplings compete.", "A coupling's neighbours are the number of such pairs that an atom of its first site has, on average.", "With the same couplings, quantum spins S would have mean-field and Curie–Weiss temperatures (S + 1)/S times as large as these classical ones.", "The values leave out spin–orbit coupling.", "The remaining notes are on the crystal's structure and ground state.", "The magnetic orders were compared without spin–orbit coupling, which is strong on Os, and can change which is lowest.", "r²SCAN can choose the wrong magnetic order, or give one to a crystal that really has none."], "caution": "Some of these results are doubtful; see the notes after them.", "values": {"neel_temperature_K": 396, "mean_field_temperature_K": 1010, "curie_weiss_temperature_K": -1080, "model_keeps_the_order": false, "magnon_bandwidth_meV": null, "mean_spins_with_what_they_induce_μB": {"Os": 2.25}, "chief_couplings": [{"pair": "Os–Os", "distance_Å": 3.07, "neighbours": 3, "spins": "opposed", "J_meV": -83.7}, {"pair": "Os–Os", "distance_Å": 5.31, "neighbours": 6, "spins": "parallel", "J_meV": -1.4}, {"pair": "Os–Os", "distance_Å": 6.14, "neighbours": 3, "spins": "opposed", "J_meV": -5.5}, {"pair": "Os–Os", "distance_Å": 7.73, "neighbours": 6, "spins": "parallel", "J_meV": -0.15}, {"pair": "Os–Os", "distance_Å": 7.73, "neighbours": 6, "spins": "parallel", "J_meV": 0.06}]}, "structure": {"cell": {"a": 5.313, "c": 5.614}, "sites": [["Ba", "1a", 0, 0, 0], ["Os", "2d", "1/3", "2/3", 0.5], ["O", "6k", 0.3828, 0, 0.3134]], "relaxed_in": "r²SCAN", "starting_structure": "a calculated one, made by putting other elements into a structure from the Materials Project or the Crystallography Open Database and relaxing it with the learned potential PET-OMat"}, "ground_state": {"method": "r²SCAN", "program": "dft", "energy_above_hull_meV_per_atom": 36, "magnetic_order": "antiferromagnetic"}, "notes_on_the_results": {"notes": ["In this calculation it is an insulator.", "All of one atom's couplings add up to: Os +261 meV. In such a sum each counts as positive where it favours this order. The model fades them out between 7 and 14 Å, and each sum is of the faded ones, though the chief couplings are given whole. In the model, parallel spins lie 270 meV per spin above this order, with the structure held.", "Cooled in UppASD, the model ends in a spiral or canted state, 0.17 meV per spin below this order. That gain is 0.1% of the cooled state's energy. In that state the Os–Os pairs at 6.40 Å that are opposed in this order have a mean cosine of +0.82, and the Os–Os pairs at 7.73 Å that are parallel in this order have a mean cosine of −0.82.", "In a classical Monte Carlo (UppASD) the cooled state orders at 396 K, against 1010 K in mean field. That state isn't the collinear order that was calculated, but is nearly level with it and has no net moment either, so its temperatures are taken for the crystal's. In one direction its order has next to no stiffness, since its layers or chains are hardly coupled or since couplings cancel, and a lone layer or chain of such spins never quite orders. So the Monte Carlo's figure is only an estimate: the temperature at which the order spreads across the finite sample that was simulated, or across one of its layers. Whether and where the real crystal orders would depend on its anisotropy and on quantum fluctuations, which are left out.", "The remaining notes are on the crystal's structure and ground state.", "The crystal lies 36 meV per atom above another structure of this formula, one built by analogy with a form of KOs₂O₆, in space group P-1.", "Without a U, the gap in r²SCAN of a compound with moments on an open d shell can be several times too narrow."]}, "run_times": {"this_property": ["r²SCAN single point (9 atoms, 5×5×5 k-mesh, spin-polarised, light settings): 26 s on 4 vCPUs (Intel Xeon).", "r²SCAN single point with exchange couplings (9 atoms, 180 k-points, spin-polarised): 5.7 min on 16 vCPUs (Intel Xeon).", "UppASD, classical Heisenberg Monte Carlo temperature scan with the model's ground state and spin waves (2 spins and 163 couplings per cell, supercells of some thousands of spins): 37 s on 16 vCPUs (Intel Xeon).", "Together these used 1.7 vCPU-hours."]}}